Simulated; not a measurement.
{"formula": "Zr2NiAs2", "space_group": "P6_3/mmc", "property": "orbital make-up of the electronic states", "method": {"name": "r²SCAN, with Löwdin's projections of the states", "program": "our DFT code", "known_error": "In our tests on 61 crystals, our DFT code and VASP agreed within 0.05 eV on a centre and 1 point on a share nine times in ten, but another choice of orbitals often changes a share by 10 to 60% of itself, and typically moves a centre by 0.1 eV, or by 0.3 for an early metal's d and 0.7 for a metal's p."}, "notes": ["Our DFT code projects the states on free atoms' orbitals, made orthogonal by Löwdin's method, and our own script averages over energy, so counts and shares are approximate.", "A shell's centre is the mean energy of the middle 80% of its filled states, over all its element's atoms, and its marks are the means around their 10% and 90% points. Its count includes its share of the bonds, so a formally empty shell has one too.", "Energies are from the Fermi level, and states are counted down to −12 eV, or −17 for Zr 4d, As 4s and As 4p. A shell may have gaps between its marks, so its centre is a mean and needn't be a level. Weight in a distant band can pull a mark far out, and the centre too.", "Densities of states are of both spins, and are converged to about 5%, except beside narrow peaks and in dips. Those at the Fermi level are averaged over about 0.1 eV, so beside a steep edge they take in its tail.", "The rest of the states lies in shells that aren't named, such as most elements' outer s, or in no orbital, as between the atoms. Most metals' empty p shells aren't projected on, so their neighbours' counts and shares take in part of that weight."], "structure": {"cell": {"a": 3.906, "c": 13.255}, "sites": [["Zr", "4f", "1/3", "2/3", 0.6122], ["Ni", "2b", 0, 0, 0.25], ["As", "2a", 0, 0, 0], ["As", "2c", "1/3", "2/3", 0.25]], "relaxed_in": "r²SCAN", "starting_structure": "a calculated one from the Materials Project"}, "values": {"filled_shells": {"Zr 4d": {"electrons_per_atom": 3.2, "centre_eV": -3.12, "lower_mark_eV": null, "upper_mark_eV": -0.7}, "Ni 3d": {"electrons_per_atom": 8.9, "centre_eV": -2.48, "lower_mark_eV": -4.5, "upper_mark_eV": -1.3}, "As 4s": {"electrons_per_atom": 1.5, "centre_eV": -12.37, "lower_mark_eV": -13.2, "upper_mark_eV": -10.6}, "As 4p": {"electrons_per_atom": 3.8, "centre_eV": -4.53, "lower_mark_eV": -6.4, "upper_mark_eV": -2.3}}, "states_at_the_fermi_level_per_eV_per_atom": 0.16, "mean_states_per_eV_per_atom_in_ranges_from_the_fermi_level": {"−1.5 to 0 eV": 0.51, "−0.3 to 0 eV": 0.15, "0 to 0.3 eV": 0.27, "0 to 1.5 eV": 0.55}, "shares_at_the_fermi_level_percent": {"Zr 4d": 76, "Ni 3d": 10, "As 4p": 7, "As 4s": 1, "the rest": 7}, "states_at_the_fermi_level_per_eV_per_atom_of_its_element": {"Zr 4d": 0.31, "Ni 3d": 0.079, "As 4s": 0.003, "As 4p": 0.027}}, "ground_state": {"method": "r²SCAN", "program": "our DFT code", "energy_above_hull_meV_per_atom": 0, "magnetic_order": "none"}, "notes_on_the_results": {"notes": ["Part of Zr 4d lies far down, among the s bands, which pull its lower mark down to −7.9 eV, so that isn't given as a value.", "Within 1.5 eV of the Fermi level the density of states, per eV and atom and averaged over about 0.1 eV, is highest (1.66) at −1.45 eV. It stays above half of that from −1.63 to −1.32 eV. Within 1.5 eV of the Fermi level it is lowest (0.13) at −0.10 eV."]}, "run_times": {"this_property": ["Our DFT code, r²SCAN single point with density of states (10 atoms, 363 k-points, 1,805-point k-mesh for the density of states): 8 s on 16 vCPUs (AMD EPYC)."]}}